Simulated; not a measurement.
{"formula": "Sc2HfZn6", "space_group": "P6/mmm", "property": "plasma frequency and Fermi velocity", "method": {"name": "r²SCAN", "program": "The DFT code and BoltzTraP2 26.3.1", "known_error": "In our tests on 28 metals, its plasma frequencies missed the measured ones by 13% in the median and were mostly too high, most of all in the magnets Fe and FeSn, at 1.7 and 2.6 times the measured."}, "notes": ["BoltzTraP2 interpolated the bands from 300 irreducible k-points. The sums over the Fermi surface are at 300 K, without spin–orbit coupling. The plasma frequency is Drude's, unscreened. All electrons are taken to have one mean free path λ, which isn't calculated. Correlations that make electrons heavier are left out.", "These are the figures of the magnetic order that is given, and can change much with that order."], "caution": "The crystal's structure or ground state is in some doubt; see the notes after the results.", "structure": {"cell": {"a": 7.447, "c": 3.158}, "sites": [["Sc", "2c", "1/3", "2/3", 0], ["Hf", "1a", 0, 0, 0], ["Zn", "6k", 0.3326, 0, 0.5]], "relaxed_in": "r²SCAN", "starting_structure": "a calculated one from the Alexandria database"}, "values": {"plasma_frequency_eV": 4.71, "rms_fermi_velocity_1e5_m_per_s": 5.14, "resistivity_times_mean_free_path_1e-16_ohm_m2": 12.2, "lowest_plasma_frequency_eV": 3.88, "highest_plasma_frequency_eV": 6.05, "resistivity_times_mean_free_path_along_best_axis_1e-16_ohm_m2": 7.7, "resistivity_times_mean_free_path_along_worst_axis_1e-16_ohm_m2": 17.1, "spin_polarisation_of_current_percent": -12}, "ground_state": {"method": "r²SCAN", "program": "dft", "energy_above_hull_meV_per_atom": 6, "magnetic_order": "ferromagnetic"}, "notes_on_the_results": {"notes": ["The plasma frequency is 3.88 eV in the ab plane and 6.05 along c, with a root mean square of 4.71.", "The resistivity times λ is 17.1 × 10⁻¹⁶ Ω m² in the ab plane and 7.70 along c, with a harmonic mean of 12.2.", "The mean plasma frequency is 3.13 eV for the majority spin and 3.53 eV for the minority spin, which add in squares. In these sums the two spins have 0.28 and 0.26 states per eV and atom, with root-mean-square velocities of 4.75 and 5.52 × 10⁵ m/s. With one relaxation time, the current's spin polarisation is 12%, in favour of the minority spin.", "The remaining notes are on the crystal's structure and ground state.", "DFT often gives a metal weak moments that the real one lacks, so this one's may not be real."]}, "run_times": {"this_property": ["r²SCAN single point with band energies, 5 runs (9 atoms, 784 k-points, spin-polarised): from 13 s (bands at 64 k-points) to 27 s (bands at 320 k-points) on 16 vCPUs (AMD EPYC), summing to 1.7 min.", "BoltzTraP2, band interpolation and Boltzmann transport, 3 runs (9 atoms, 16 bands): from 9 s (64 irreducible k-points) to 12 s (300 irreducible k-points) on 4 vCPUs, summing to 30 s.", "Together these used 29 vCPU-minutes."]}}